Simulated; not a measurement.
{"formula": "HoPt3", "space_group": "Pm-3m", "property": "relaxed structure and ground state", "method": {"name": "PBEsol", "program": "VASP 6.6.1", "in_general": "The crystal is relaxed with density functional theory in VASP, a plane-wave PAW code, using PBEsol, a GGA functional, with spin. DFT starts from a learned potential's guess (PET-MAD or PET-OMat) where that lies near the starting structure, and from the starting structure too where the guess goes far. A few collinear magnetic orders are tried wherever a moment survives, and the relaxation keeps the starting symmetry unless such an order lowers it. All this is at 0 K, for perfectly ordered crystals, without zero-point energy, spin–orbit coupling, a Hubbard U or long-range dispersion forces. VASP gives the energies, forces and stresses, and our own optimiser moves the atoms and the cell, with the stress corrected for the finite cutoff.", "caveats": ["Holding 4f in the core can leave false steps in formation energy against La and Lu, which keep it in the valence. We haven't measured them in PBEsol. A frozen 4f shell overstates the lanthanides' contraction. In our r²SCAN tests against measured cells, insulators' volumes were typically 2% too large with Pr or Nd and 1 to 2% too small with Dy to Tm, against 0.5% too large with Y, La or Lu.", "Our PAW files hold the 4f electrons of Ho in the core, as those of a trivalent ion, so its 4f moments and levels are left out unless a method treats that shell by name."]}, "notes": ["Ho is calculated as trivalent, with its 4f electrons held in the core, so their moment and levels are left out.", "Holding 4f in the core can leave false steps in formation energy against La and Lu, which keep it in the valence. We haven't measured them in PBEsol. A frozen 4f shell overstates the lanthanides' contraction. In our r²SCAN tests against measured cells, insulators' volumes were typically 2% too large with Pr or Nd and 1 to 2% too small with Dy to Tm, against 0.5% too large with Y, La or Lu."], "structure": {"cell": {"a": 4.047}, "sites": [["Ho", "1a", 0, 0, 0], ["Pt", "3c", 0, 0.5, 0.5]], "relaxed_in": "PBEsol", "starting_structure": "a measured one from the Crystallography Open Database", "before_relaxation": {"space_group": "Pm-3m", "cell": {"a": 4.058}, "sites": [["Ho", "1a", 0, 0, 0], ["Pt", "3c", 0, 0.5, 0.5]]}}, "values": {"volume_Å3_per_atom": 16.57, "density_g_per_cm3": 18.8, "formation_energy_eV_per_atom": -1.051, "band_gap_eV": 0.0, "magnetic_order_without_4f_moments": "none"}, "measured": ["Measured at an unlisted temperature: a = 4.058 Å (Moriarty et al., Acta Crystallographica 19, 285, 1965; COD 2310228). The relaxed volume is 0.8% smaller."], "notes_on_the_results": {"notes": ["Relaxed HoPt₃: space group Pm-3m, 4 atoms in the primitive cell, 16.57 Å³ per atom, 18.80 g/cm³", "Neighbours: Ho has 12 Pt at 2.86 Å [cuboctahedron]. Pt has 4 Ho at 2.86 Å and 8 Pt at 2.86 Å [cuboctahedron].", "Formation energy: −1.051 eV per atom, from hcp Ho (space group P6_3/mmc) and fcc Pt (space group Fm-3m).", "Magnetism: no moments. No lower state came from starting with parallel spins. Ho's 4f moment is left out, since its 4f electrons are held in the core.", "Band gap (PBEsol): none, so it is a metal. The density of states at the Fermi level, averaged over about 0.1 eV, is 0.75 per eV per atom."]}, "run_times": {"this_calculation": ["VASP, PBEsol single point, 3 runs (4 atoms, light settings): from 14 s (5×5×5 k-mesh, spin-polarised) to 21 s (500 k-points) on 16 vCPUs, summing to 51 s.", "The learned potential PET-OMat, finite-difference Hessian to precondition DFT's relaxation, 2 runs (4 atoms): 9 to 10 s each on 4 vCPUs (AMD EPYC).", "VASP, PBEsol relaxation, 2 runs (4 atoms, 3 steps): 37 s (250 k-points) and 45 s (13×13×13 k-mesh) on 16 vCPUs.", "VASP, PBEsol single point with band energies (4 atoms, 686 k-points, bands at 78 k-points): 27 s on 16 vCPUs (Intel Xeon).", "Together these used 44 vCPU-minutes."]}}